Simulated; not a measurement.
{"title": "Diffusion of O through RhAl, as an interstitial", "series": ["Light impurities in RhAl, between the sites", "O in intermetallic compounds, between the sites"], "method": "Plane-wave PAW DFT in VASP 6.6.1, in a neutral periodic cell of the ideal crystal, of fixed size, with no spin–orbit coupling. The supercells have no spin, though PBEsol tested the guest's main structures for a moment. The learned potentials PET-OMat-S 1.0 and PET-MAD-S 1.6 proposed structures and shaped the optimiser's steps, and give none of the values. r²SCAN relaxed them with quicker settings: a coarse 2×2×2 k-mesh, a smearing of 0.2 eV, a cutoff of 400 eV, and softer PAW datasets, some with fewer semicore shells. Those also gave the guest's force constants, by central differences with the host held still. Its final energies are single points at 500 eV, with the recommended or harder datasets, on a 5×5×5 mesh in the coarse mesh's density (Harris's energy), extrapolated from a smearing of 0.1 eV to none. For those each structure was given any symmetry that it had within 0.1 Å, and stretched to those datasets' lattice, which was relaxed at 800 eV. r²SCAN+rVV10, PBEsol and RPBE gave single points at those structures on the coarse mesh, stretched to each one's own lattice (for r²SCAN+rVV10 only to first order, by the pressure), and take r²SCAN's correction for the mesh and its force constants. Each relaxed its own gases and elements.", "search": "Between them the potentials found 5 forms and tried 61 paths. r²SCAN's runs on those that could matter numbered 6 for single points, 2 for relaxations and 2 for searches for saddles. Each new saddle that converged was followed down to its ends. Twenty random cases were searched again, harder and from another seed but with the same potentials. They gave no path that was over 0.02 eV (1%) lower. The guest may push out a host atom that stays near, but the crystal has no other defect. In a real film, grain boundaries are often much faster than the lattice.", "definitions": "A migration barrier is the highest saddle of the lowest path found on which the guest can travel without end in those directions, over its lowest form. Directions are on the conventional cell's three axes. The diffusivity is a lone interstitial's, from harmonic transition-state theory for each hop found, summed over the crystal's network of them. It counts only the guest's own vibrations, and leaves out the host's, tunnelling, recrossing, expansion, melting and changes of phase. The theory fails where a barrier is under a few kT, and an error of 0.1 eV is 0.75 decades at 400 °C. The activation energy and D₀ are those of the tangent to ln D against 1/kT. The permeability is the interstitials' steady flux times a film's thickness, with 1 bar of each named gas on one side and no guest on the other. It assumes a dilute solution, surfaces in equilibrium with the gases, and that no compound of the guest forms, so under a reactive gas it's only a coefficient, to be scaled down to the guest's real activity. A relaxation volume is the defect's swelling of the crystal at a fixed shape: the rise in the cell's pressure times its volume, over the bulk modulus for an even scaling of the perfect crystal. A free crystal's can differ much where the crystal is anisotropic or its atoms shift under pressure, and a small one even in sign. The strain energy is roughly what the even swelling would release, and hasn't been taken off.", "known_errors": "The main method was set against measurements of B, C, N or O in compounds: 1 of its activation energies was off by 8% (0.17 eV too high). That had too few cases for a verdict. Any other quantity here is unchecked. In tests, a still finer mesh moved barriers by up to 0.04 eV (3%) in eight cases, harder datasets at 600 eV by up to 0.01 eV (1%) in six, and a self-consistent density by as much in five. The fine mesh's own correction can be 0.2 eV (about 10%), so the path that the coarse one chose may not be quite the lowest. The cell's size wasn't tested. Relaxation volumes come from the coarse mesh, and were up to 12% off for five interstitials, and probably about 20% for copper's vacancy, though one doubtful test gave 50%. A hop that seemed to lie well under the highest had only one single point, which can miss its top.", "host": {"name": "RhAl", "structure": "CsCl type", "space_group": "Pm-3m (221)", "r²SCAN lattice constants, Å": [2.979, 2.979, 2.979], "r²SCAN bulk modulus, under a uniform stretch with no relaxation, GPa": 214, "supercell": "108 sites, about 13 Å or more from their images", "formation energy, eV per atom": {"r²SCAN": -1.17, "r²SCAN+rVV10": -1.16, "PBEsol": -1.09, "RPBE": -1.07}, "r²SCAN mean Bader charges, e": {"Rh": -2.08, "Al": 2.08}}, "traps": "In r²SCAN, the Al vacancy binds this guest by 0.18 eV. That vacancy isn't a plain one: with the guest a host atom takes another element's site. In r²SCAN, the Rh vacancy binds this guest by 2.38 eV. With vacancies in equilibrium, r²SCAN has at most about 10^-4 of the guests as interstitials at 400 °C. So a measured diffusivity would be that much lower, unless the guest moves faster with vacancies, which wasn't calculated. Such traps lower the effective diffusivity, but not the steady permeation by interstitials.", "values": {"migration barrier in all three dimensions, eV": {"static": {"r²SCAN": 0.36, "r²SCAN+rVV10": 0.34, "PBEsol": 0.16, "RPBE": 0.32}, "with zero-point energies": {"r²SCAN": 0.35, "r²SCAN+rVV10": 0.33, "PBEsol": 0.15, "RPBE": 0.31}}, "agreement": "r²SCAN, r²SCAN+rVV10, PBEsol and RPBE put the lowest static barrier from 0.16 to 0.36 eV, a spread of 56% of r²SCAN's value. Only r²SCAN is at its own minimum and saddle, which may explain part of that.", "diffusivity": {"log₁₀ D, with D in m²/s": {"100 °C": {"r²SCAN": -11.4, "r²SCAN+rVV10": -11.2, "PBEsol": -8.7, "RPBE": -10.9}, "400 °C": {"r²SCAN": -9.3, "r²SCAN+rVV10": -9.1, "PBEsol": -7.8, "RPBE": -8.9}, "800 °C": {"r²SCAN": -8.3, "r²SCAN+rVV10": -8.2, "PBEsol": -7.3, "RPBE": -8.1}}, "activation energy at 400 °C, eV": {"r²SCAN": 0.36, "r²SCAN+rVV10": 0.34, "PBEsol": 0.16, "RPBE": 0.32}, "log₁₀ D₀ at 400 °C, with D₀ in m²/s": {"r²SCAN": -6.6, "r²SCAN+rVV10": -6.6, "PBEsol": -6.6, "RPBE": -6.6}}, "log₁₀ of the permeability, in atoms m⁻¹ s⁻¹": {"under O₂": {"100 °C": {"r²SCAN": 8.7, "r²SCAN+rVV10": 9.5, "PBEsol": 10.9, "RPBE": 6.3}, "400 °C": {"r²SCAN": 12.9, "r²SCAN+rVV10": 13.3, "PBEsol": 14.1, "RPBE": 11.5}, "800 °C": {"r²SCAN": 14.9, "r²SCAN+rVV10": 15.2, "PBEsol": 15.7, "RPBE": 14.0}}, "under H₂O and H₂": {"100 °C": {"r²SCAN": -19.6, "r²SCAN+rVV10": -18.8, "PBEsol": -19.4, "RPBE": -20.5}, "400 °C": {"r²SCAN": -1.6, "r²SCAN+rVV10": -1.2, "PBEsol": -1.6, "RPBE": -2.1}, "800 °C": {"r²SCAN": 6.8, "r²SCAN+rVV10": 7.1, "PBEsol": 6.9, "RPBE": 6.5}}}}, "the lowest form, in r²SCAN": {"form": "The guest lies 1.49 Å from the nearest site, which is one of Al.", "guest's nearest atoms' distances, Å": {"Al": [1.72, 1.72]}, "guest's Bader charge, e": -1.52, "guest's Bader volume, Å³": 9.8, "quanta of the guest's vibrations, meV": [30, 30, 104], "relaxation volume, Å³": 12.5, "strain energy of the fixed cell, eV": 0.07, "atoms around the guest (x y z from it, Å)": "Al 0.00 0.00 -1.72; Al 0.00 0.00 1.72; Rh -1.65 -1.65 0.00; Rh 1.65 1.65 0.00; Rh -1.65 1.65 0.00; Rh 1.65 -1.65 0.00; Al -2.99 0.00 1.47; Al 0.00 -2.99 1.47; Al 0.00 2.99 -1.47; Al 2.99 0.00 -1.47; Al 0.00 2.99 1.47; Al 2.99 0.00 1.47; Al -2.99 0.00 -1.47; Al 0.00 -2.99 -1.47"}, "the highest saddle for travel in all three dimensions, in r²SCAN": {"on a hop in which": "the guest moves 2.11 Å", "form": "The guest lies 1.54 Å from the nearest site, which is one of Rh.", "guest's nearest atoms' distances, Å": {"Al": [1.82, 2.02, 2.02], "Rh": [2.01, 2.01]}, "guest's Bader charge, e": -1.55, "guest's Bader volume, Å³": 9.6, "quanta of the guest's vibrations across the path, meV": [57, 84], "relaxation volume, Å³": 11.6, "strain energy of the fixed cell, eV": 0.06, "atoms around the guest (x y z from it, Å)": "Al -1.28 0.00 -1.28; Rh 0.31 -1.97 0.31; Rh 0.31 1.97 0.31; Al -1.14 0.00 1.67; Al 1.67 0.00 -1.14; Al 1.80 0.00 1.80; Rh -2.70 1.53 0.28; Rh -2.70 -1.53 0.28; Rh 0.28 1.53 -2.70; Rh 0.28 -1.53 -2.70"}, "path": {"about": "These hops can be repeated without end, with any steps between forms that differ by under 0.35 Å, which are taken to have no barrier and aren't listed. Energies here are r²SCAN's with the quicker settings, which can be 0.1 eV or more off, over form A, which is the lowest. A form with no energy wasn't fully relaxed in DFT, and its shape may be a learned potential's.", "forms": {"A": {"energy, eV": 0.0, "form": "The guest lies 1.49 Å from the nearest site, which is one of Al.", "guest's nearest atoms' distances, Å": {"Al": [1.72, 1.72]}}}, "hops": [{"from": "A", "to": "A", "in which": "the guest moves 2.11 Å", "top, eV": 0.29}]}, "run_times": ["a perfect crystal, relaxed in r²SCAN in VASP, 4 runs (1 to 2 atoms): 44 to 87 s each on 32 vCPUs (AMD EPYC, Intel Xeon).", "a perfect crystal, relaxed in PBEsol in VASP, 3 runs (1 to 2 atoms): 27 to 45 s each on 32 vCPUs (AMD EPYC).", "a perfect crystal, relaxed in RPBE in VASP, 3 runs (1 to 2 atoms): 27 to 59 s each on 32 vCPUs (AMD EPYC).", "a perfect crystal, relaxed in r²SCAN+rVV10 in VASP, 3 runs (1 to 2 atoms): 52 to 92 s each on 32 vCPUs (AMD EPYC).", "a reference gas, relaxed in r²SCAN in VASP, with its vibrations, 3 runs (2 to 3 atoms): 197 to 478 s each on 16 vCPUs (AMD EPYC).", "a reference gas, relaxed in PBEsol in VASP, with its vibrations, 3 runs (2 to 3 atoms): 195 to 297 s each on 16 vCPUs (AMD EPYC, Intel Xeon).", "a reference gas, relaxed in RPBE in VASP, with its vibrations, 3 runs (2 to 3 atoms): 90 to 297 s each on 16 vCPUs (AMD EPYC, Intel Xeon).", "a reference gas, relaxed in r²SCAN+rVV10 in VASP, with its vibrations, 3 runs (2 to 3 atoms): 550 to 1,077 s each on 16 vCPUs (AMD EPYC).", "single points in r²SCAN and r²SCAN+rVV10 in VASP, with Bader charges by critic2, and r²SCAN's levels on the fine mesh, 3 runs (108 to 109 atoms): 2,044 to 3,732 s each on 32 vCPUs (AMD EPYC, Intel Xeon).", "a PBEsol single point in VASP, on the coarse mesh, 3 runs (108 to 109 atoms): 807 to 972 s each on 16 vCPUs (AMD EPYC, Intel Xeon).", "a RPBE single point in VASP, on the coarse mesh, 3 runs (108 to 109 atoms): 637 to 1,059 s each on 16 vCPUs (AMD EPYC, Intel Xeon).", "a search for forms and paths with the learned potential PET-OMat-S 1.0, which only proposes structures (109 atoms): 903 s on 8 vCPUs (AMD EPYC).", "a search for forms and paths with the learned potential PET-MAD-S 1.6, which only proposes structures (109 atoms): 954 s on 8 vCPUs (AMD EPYC).", "the choice of the next runs, with any further paths from the learned potential PET-OMat-S 1.0, 3 runs: 2 to 3 s each on 4 vCPUs (AMD EPYC).", "a r²SCAN single point in VASP, to screen a proposed structure, 6 runs (109 atoms): 409 to 563 s each on 16 vCPUs (AMD EPYC).", "a r²SCAN relaxation in VASP, with the guest's force constants, 2 runs (109 atoms): 945 to 2,590 s each on 32 vCPUs (AMD EPYC, Intel Xeon).", "a r²SCAN search for a saddle in VASP, with the guest's force constants and a descent to its ends, 2 runs (109 atoms): 958 to 2,364 s each on 32 vCPUs (Intel Xeon).", "PBEsol single points in VASP, with and without spin, 2 runs (109 atoms): 965 to 1,312 s each on 16 vCPUs (AMD EPYC, Intel Xeon)."]}